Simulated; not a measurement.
{"formula": "SrTe", "space_group": "Fm-3m", "property": "point defect", "of": {"defect": "interstitial Sr"}, "method": {"name": "r²SCAN+rVV10 supercell at one k-point, searched from several starting structures in PBEsol, corrected for its size, and set against HSE06's band edges", "program": "VASP 6.6.1, with our DFT code for the band edges and the permittivity, and pydefect 0.10.1 for the correction", "known_error": "This sort of defect wasn't checked systematically, but donors' levels deeper than 0.1 eV were 0.4 eV from measured ones on average, and anion vacancies' 0.6 eV; formation energies were 0.5 eV off for Schottky and Frenkel pairs, nearly all in halides, and a like calculation of neutral oxygen vacancies was 0.8 eV off."}, "notes": ["Charges from +2 to 0 were calculated, in a supercell of 54 atoms whose images lie 14.1 Å apart. There, at one mean-value k-point, away from Γ, VASP relaxed four defect structures with PBEsol, and then, with r²SCAN+rVV10, the best at each charge that the defect held. A relaxation stops, often at its first step in the second functional, once it is predicted to gain under 4 meV more in the first or 8 meV in the second, and that gain is counted. One that runs out of steps may have up to 50 meV left. The size correction (after Kumagai and Oba) uses a static permittivity of 10.2.", "The remaining notes are on the crystal's structure and ground state.", "The gap in r²SCAN+rVV10 is typically 20 to 30% too narrow, by our tests.", "With spin–orbit coupling a gap in r²SCAN+rVV10 is usually too narrow, so it needn't be nearer the real one than the gap without."], "caution": "Some of these results are doubtful; see the notes after them.", "structure": {"cell": {"a": 6.666}, "sites": [["Sr", "4a", 0, 0, 0], ["Te", "4b", 0.5, 0.5, 0.5]], "relaxed_in": "r²SCAN+rVV10", "starting_structure": "a calculated one from the Materials Project"}, "values": {"host_band_gap_eV": 2.45, "stable_charges": [2, 1, 0], "further_charges_may_be_stable": true, "transition_levels": [{"charges": "+2/+1", "above_valence_band_eV": 2.27, "below_conduction_band_eV": 0.18, "kind": "shallow donor"}, {"charges": "+1/0", "above_valence_band_eV": 2.4, "below_conduction_band_eV": 0.05, "kind": "shallow donor"}], "formation_energy_with_fermi_level_at_valence_band_top_eV": {"+2": -0.67, "+1": 1.6, "0": 4.0}, "formation_energy_with_fermi_level_in_mid_gap_eV": 1.78, "growth_for_these_energies": {"favours_the_defect": "most", "chemical_potentials_from_elements_at_0_K_eV": {"Sr": 0.0}, "in_equilibrium_with": ["elemental Sr"]}, "opposite_growth": {"chemical_potentials_from_elements_at_0_K_eV": {"Sr": -4.08}, "in_equilibrium_with": ["elemental Te"], "adds_to_formation_energy_eV": 4.08}}, "ground_state": {"method": "r²SCAN+rVV10", "program": "our DFT code", "energy_above_hull_meV_per_atom": 0, "magnetic_order": "none"}, "notes_on_the_results": {"notes": ["Aligned by the mean electrostatic potential, HSE06's valence-band top lies 0.26 eV below r²SCAN+rVV10's, and its conduction-band bottom 0.13 eV above r²SCAN+rVV10's, whose gap is 2.05 eV with the supercell's settings. These values leave out spin–orbit coupling, which narrows the ground state's gap by 0.27 eV. Unless it is said below, a deep level stays put while those edges move, so its depth changes by that edge's shift.", "The level (+2/+1) is shallow: no deeper state of its electron was found by a search that began in PBEsol, and a hydrogen-like model with a calculated band mass of 0.35 free-electron masses binds it by roughly 0.18 eV. The level (+1/0) is shallow: no deeper state of its electron was found by a search that began in PBEsol, and a hydrogen-like model with a calculated band mass of 0.35 free-electron masses binds it by roughly 0.046 eV.", "At a charge of +2, it has 4 Te at 2.99 Å and 4 Sr at 3.35 Å.", "No run was made at a negative charge, since the search stops where PBEsol shows no level of the defect's own for more electrons, so such a state isn't ruled out.", "With the Fermi level less than 0.33 eV above the valence-band top its energy is below zero, so it would form until it had pushed the Fermi level back.", "Only the nearest neighbours are listed, so longer bonds may be left out. HSE06 often makes so wide a gap too narrow, by a few tenths of an eV or, in the widest, by over 2 eV, so levels may lie further from one edge or both than is given, and one just inside the true gap may be missed. The edges' error also passes into the formation energies of charged states, and of those with a shallow or localised carrier."]}, "run_times": {"this_property": ["Our DFT code, r²SCAN single point, 2 runs (2 atoms): 5 s (8×8×8 k-mesh) and 6 s (5×5×5 k-mesh) on 4 vCPUs (AMD EPYC).", "Our DFT code, r²SCAN single point with band energies, 4 runs (2 atoms): from 4 s (5×5×5 k-mesh, bands at 6 k-points) to 6 s (5×5×5 k-mesh, bands at 12 k-points) on 4 vCPUs (AMD EPYC), summing to 21 s.", "Our DFT code, HSE06 single point with band energies (2 atoms, 5×5×5 k-mesh, bands at 1 k-point): 5 s on 16 vCPUs (AMD EPYC).", "Our DFT code, r²SCAN DFPT Γ-point phonons, permittivity and Born charges with their ground state (2 atoms, 6×6×6 k-mesh, further k-points of its own for the field's response): 11 s on 4 vCPUs (AMD EPYC).", "pydefect, finite-size charge corrections, 4 runs: 2 to 3 s each on 4 vCPUs (AMD EPYC), summing to 11 s.", "Its runs, timed or not, include those on the perfect crystal, and any on an element, but not those behind its hull of competing phases."]}}